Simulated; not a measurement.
{"formula": "AgGaGeSe4", "space_group": "I-4", "property": "Seebeck coefficient against doping and temperature", "of": {"carriers": "holes"}, "method": {"name": "Boltzmann equation at a constant relaxation time, on HSE06's bands with spin–orbit coupling, as our own script fitted them to its levels and r²SCAN's", "program": "The DFT code and BoltzTraP2 26.3.1", "known_error": "In our only tests with gaps over 1 eV in r²SCAN, on three oxides and TiCoSb, whose gaps reach 2.2 eV, it fell short of all 14 measured coefficients, typically by a third."}, "notes": ["BoltzTraP2 interpolated the bands from 350 k-points that symmetry leaves distinct, and misses further points near the edges by about 1 meV.", "Each mass is that of one parabolic band with as many holes and the same conductivity or Seebeck coefficient.", "The values without an axis are for grains of all orientations side by side.", "While one sign of carrier conducts, the coefficient depends on how the relaxation time changes with energy, and not on its length. The second set of values has scattering in proportion to the density of states, which in doped crystals missed measurements by more, nearly always falling short, and sometimes had the wrong sign.", "Doping only moves the Fermi level in the static crystal's bands, which is crude at 10²¹ per cm³. Phonon drag and polarons are left out, and whether the crystal can be so doped or so heated isn't calculated.", "The remaining notes are on the crystal's structure and ground state.", "r²SCAN+rVV10 puts Cu's and Ag's filled d levels too high, so such a compound's gap is typically 0.6 to 1.1 eV too narrow, and can close."], "caution": "Some of these results are doubtful; see the notes after them.", "structure": {"cell": {"a": 5.887, "c": 10.25}, "sites": [["Ag", "2a", 0, 0, 0], ["Ga", "2b", 0, 0, 0.5], ["Ge", "2c", 0, 0.5, 0.25], ["Se", "8g", 0.2343, 0.2349, 0.3615]], "relaxed_in": "r²SCAN+rVV10", "starting_structure": "a calculated one from the Alexandria database"}, "values": {"net_doping_per_cm3": [1e+18, 1e+19, 1e+20, 1e+21], "seebeck_coefficient_microvolt_per_K": {"300 K": [630, 437, 265, 125], "600 K": [757, 559, 363, 176], "900 K": [794, 596, 398, 201]}, "seebeck_coefficient_with_scattering_by_density_of_states_microvolt_per_K": {"300 K": [428, 238, 100, 50], "600 K": [618, 421, 236, 107], "900 K": [710, 512, 318, 151]}, "seebeck_coefficient_by_axis_microvolt_per_K": {"a": {"300 K": [629, 436, 266, 126], "600 K": [758, 560, 364, 176], "900 K": [794, 596, 398, 201]}, "c": {"300 K": [634, 439, 263, 123], "600 K": [757, 559, 362, 176], "900 K": [794, 595, 397, 200]}}, "conductivity_over_relaxation_time_1e18_per_ohm_m_s": {"300 K": [0.026, 0.25, 2.4, 21], "600 K": [0.02, 0.2, 1.9, 18], "900 K": [0.016, 0.16, 1.6, 15]}, "conductivity_over_relaxation_time_by_axis_1e18_per_ohm_m_s": {"a": {"300 K": [0.027, 0.27, 2.6, 23], "600 K": [0.021, 0.21, 2.1, 19], "900 K": [0.017, 0.17, 1.7, 16]}, "c": {"300 K": [0.022, 0.22, 2.1, 18], "600 K": [0.017, 0.17, 1.7, 15], "900 K": [0.014, 0.14, 1.4, 13]}}, "fermi_level_below_the_valence_band_top_eV": {"300 K": [-0.09, -0.03, 0.03, 0.12], "600 K": [-0.29, -0.17, -0.05, 0.09], "900 K": [-0.51, -0.33, -0.15, 0.04]}, "conductivity_mass_in_electron_masses": {"300 K": [1.1, 1.1, 1.2, 1.3], "600 K": [1.4, 1.4, 1.4, 1.6], "900 K": [1.8, 1.8, 1.8, 1.9]}, "seebeck_mass_in_electron_masses": {"300 K": [2.9, 3.0, 3.6, 4.8], "600 K": [3.9, 3.9, 3.9, 3.9], "900 K": [3.4, 3.4, 3.4, 3.2]}, "highest_power_factor_over_relaxation_time_1e10_W_per_m_K2_s": {"300 K": 33, "600 K": 55, "900 K": 59}, "doping_at_that_power_factor_per_cm3": {"300 K": 1e+21, "600 K": 1e+21, "900 K": 1e+21}, "seebeck_coefficient_at_that_power_factor_microvolt_per_K": {"300 K": 127, "600 K": 176, "900 K": 201}, "gap_of_these_bands_eV": 2.17}, "ground_state": {"method": "r²SCAN+rVV10", "program": "dft", "energy_above_hull_meV_per_atom": 8, "magnetic_order": "none"}, "notes_on_the_results": {"notes": ["The bands are r²SCAN's, corrected by a fit to HSE06's own levels at 36 k-points. Near the edges the fit misses a point that is left out of it by about 2 meV, on average.", "The bands have a gap of 2.17 eV, against a gap of 1.63 eV in r²SCAN with spin–orbit coupling.", "Within 0.3 eV of their top, the valence bands have maxima at Γ (one valley) and at Γ (one valley, 0.05 eV lower).", "The highest power factor is sought among the dopings of 10¹⁷ to 10²¹ per cm³ that give the coefficient the carriers' own sign, and leave the Fermi level within 0.5 eV of the gap. At 600 and 900 K it is still rising at one of those limits.", "The remaining notes are on the crystal's structure and ground state.", "The crystal lies 8 meV per atom above another structure of this formula, one from our own calculations in space group I-4 too but with its atoms arranged differently."]}, "run_times": {"this_property": ["r²SCAN single point, 2 runs (7 atoms): 9 s (4×4×4 k-mesh) and 16 s (245 k-points) on 4 vCPUs (AMD EPYC).", "r²SCAN single point with band energies, 3 runs (7 atoms, 4×4×4 k-mesh): from 10 s (bands at 13 k-points) to 15 s (bands at 63 k-points) on 4 vCPUs (AMD EPYC), summing to 35 s.", "r²SCAN+SOC single point with band energies, 5 runs (7 atoms, 4×4×4 k-mesh): from 13 s (bands at 39 k-points) to 26 s (bands at 117 k-points) on 16 vCPUs (AMD EPYC), summing to 1.9 min.", "r²SCAN+SOC single point with band energies, 3 runs (7 atoms, 4×4×4 k-mesh): from 30 s (bands at 6 k-points) to 48 s (bands at 8 k-points) on 4 vCPUs (Intel Xeon), summing to 2.0 min.", "Gaussian-process model of a hybrid's correction to the bands, 3 runs: 2 to 3 s each on 4 vCPUs (Intel Xeon), summing to 7 s.", "HSE06+SOC single point with band energies, 2 runs (7 atoms, 3×3×3 k-mesh, light settings): 61 s (bands at 12 k-points) and 3.4 min (bands at 18 k-points) on 16 vCPUs.", "BoltzTraP2, band interpolation and Boltzmann transport (7 atoms, 12 bands, 350 irreducible k-points): 8 s on 4 vCPUs (AMD EPYC).", "BoltzTraP2, band interpolation and search for valleys (7 atoms, 12 bands, 350 irreducible k-points): 3 s on 4 vCPUs (Intel Xeon).", "Together these used 1.9 vCPU-hours."]}}